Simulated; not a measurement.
{"formula": "PbAlO(BO3)", "space_group": "Pnma", "property": "spin–orbit splittings at the band edges", "method": {"name": "r²SCAN with spin–orbit coupling", "program": "dft", "known_error": "In our tests on 11 semiconductors with no atom heavier than tellurium, r²SCAN's split-off energies were typically 5% under the measured ones (in Carrier and Wei, arXiv:cond-mat/0403409), while its gaps are usually too narrow, and its spin splittings have had only one test against measurement (Sakano et al., arXiv:1205.3005)."}, "notes": ["The bands, and so the gap, were made self-consistent with spin–orbit coupling, with no atom moved.", "The crystal has an inversion, which with time reversal keeps every level twofold, so no band's spins are split.", "Coordinates of k are in the reciprocal axes of the conventional cell.", "The remaining notes are on the crystal's structure and ground state.", "The gap in r²SCAN is typically 20 to 30% too narrow, by our tests.", "With spin–orbit coupling a gap in r²SCAN is usually too narrow, so it needn't be nearer the real one than the gap without."], "structure": {"cell": {"a": 7.026, "b": 5.747, "c": 8.044}, "sites": [["Pb", "4c", 0.0688, 0.25, 0.362], ["Al", "4a", 0, 0, 0], ["B", "4c", 0.271, 0.25, 0.7571], ["O", "4c", 0.1642, 0.25, 0.9005], ["O", "4c", 0.4022, 0.25, 0.3888], ["O", "8d", 0.1729, 0.5437, 0.1842]], "relaxed_in": "r²SCAN", "starting_structure": "a measured one from the Crystallography Open Database"}, "values": {"r²SCAN_gap_without_the_coupling_eV": 3.43, "r²SCAN_gap_with_the_coupling_eV": 3.24, "valence_top_at": "Γ", "conduction_bottom_at": "near k = (0, 0.22, 0.25)", "valence_spin_splitting_meV": 0, "valence_spin_splitting_coefficient_α_eV_Å": 0, "conduction_spin_splitting_meV": 0, "conduction_spin_splitting_coefficient_α_eV_Å": 0}, "ground_state": {"method": "r²SCAN", "program": "dft", "energy_above_hull_meV_per_atom": 0, "magnetic_order": "none"}, "notes_on_the_results": {"notes": ["Without the coupling, neither edge is a threefold level that lies clear of the other bands, so no split-off energy is given."]}, "run_times": {"this_property": ["r²SCAN+SOC single point with band energies (28 atoms, 36 k-points, with a search for the band edges over many further k-points): 26 s on 16 vCPUs (AMD EPYC)."]}}